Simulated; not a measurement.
{"material": "Pm-3n V₃Ge(100) on P-6m2 NbN(10-10)", "family": "joints between two conductors", "design": {"substrate": "NbN P-6m2", "film": "V3Ge", "fit": 1}, "method": "One abrupt interface between two stoichiometric slabs in vacuum, at 0 K, with the film strained to the substrate. Indices are on the axes of each space group's standard setting. Each crystal was relaxed beforehand in r²SCAN+rVV10 in VASP. The learned potential PET-MAD ranked its faces and endings, and with D3 chose the arrangement, and but for magnetic metals and some other magnets set the film's thinning and inner displacements and each slab's far face, which DFT holds as they are. r²SCAN+rVV10 in our DFT code (PAW, 480 eV, dipole correction) relaxed up to 6 Å on each side of the interface, and the same atoms of each slab alone, for up to three pairs of endings. The values are those of the pair with the highest work of separation less the cost of its two cuts, which is the potential's less what the bare slabs gain in DFT.", "check_against_measurements": {"summary": "The works were compared with published values for 30 pairs. The 6 pairs of solid elements, whose values rest on estimated surface energies, were 0.27 J/m² off (root mean square), but the 24 of a metal on a carbide, nitride or boride, mostly measured as liquid drops and then raised by 28% (the median by which the solid metals' calculated surface energies exceed their liquids' measured surface tensions), were 1.3 J/m² too high on average, and their differences hardly beat predicting none (1.15 against 1.26 J/m²). The work functions of 41 faces, nearly all of elements, were 0.31 eV off, and 0.11 eV too low on average. Works between other compounds, and the distance, are unchecked. About a fifth of the library was added after this comparison: most of its magnets, ordered alloys and semimetals, every crystal of over 24 atoms, and those with Pr, Nd or a noble gas.", "properties": {"work of separation": {"bar": "missed, with an error in a change of 1.18 J/m², against a bar of 0.45 and 1.44 for predicting no change", "least_change_taken_as_resolved": "1.45 J/m²"}, "contact potential": {"bar": "missed, with an error in a change of 0.41 eV, against a bar of 0.30 and 0.82 for predicting no change", "least_change_taken_as_resolved": "0.45 eV"}}}, "warnings": ["V₃Ge is taken to have no magnetic order, and so has no spin here, whether or not r²SCAN would give it a moment.", "Nothing tests how far the two crystals would react in time, or whether this interface could be grown. Other faces, endings or oxygen contents can give very different values."], "substrate": {"formula": "NbN", "space_group": "P-6m2", "lattice_lengths_A": [2.948, 2.948, 2.873], "face": "(10-10)", "cells_in_the_ending": 1, "outer_planes_before_relaxing": "N, Nb at 0.9 Å, N at 2.6 Å", "on_the_relaxed_bare_face": "each element's outermost atom lies at a depth of 0.0 Å for N and 0.6 Å for Nb", "bare_work_function_eV": 5.58}, "film": {"formula": "V3Ge", "space_group": "Pm-3n", "lattice_lengths_A": [4.73, 4.73, 4.73], "face": "(100)", "cells_in_the_ending": 1, "outer_planes_before_relaxing": "V, V₂Ge at 1.2 Å, V at 2.4 Å", "on_the_relaxed_bare_face": "each element's outermost atom lies at a depth of 0.0 Å for V and 1.1 Å for Ge", "note": "The lattice lengths are the unstrained crystal's, and the bare levels the strained film's.", "bare_work_function_eV": 3.66}, "fit": "2 cells of V₃Ge(100) on 5 of NbN(10-10), with [01-1] along [1-21-6], in 42.3 Å² and 90 atoms; the film is strained by −1.5% and −4.0% in the plane and +2.2% along its normal", "values": {"work_of_separation_J_per_m2": 3.14, "shortest_distance_across_A": 1.97, "contact_potential_eV": -1.91}, "standard_errors": {}, "definitions": {"work_of_separation_J_per_m2": "The energy to part the interface into two relaxed slabs, with the film still strained.", "shortest_distance_across_A": "The shortest distance between an atom of the substrate and one of the film.", "contact_potential_eV": "The film's work function less the substrate's, on the bare faces that join."}, "search": ["the learned potential PET-MAD, with D3's dispersion, relaxed 32 placings of 2 pairs of endings, and has a work of separation of 3.43 J/m² for this one", "NbN ends, before relaxing and in one cell of its face, in N, Nb at 0.9 Å, N at 2.6 Å", "V₃Ge ends, before relaxing and in one cell of its face, in V, V₂Ge at 1.2 Å, V at 2.4 Å"], "other_endings": ["in the same DFT with V₃Ge ending in V₂Ge, V at 1.2 Å, V₂Ge at 2.4 Å, which ranks 0.27 J/m² behind: contact potential −1.32 eV and work of separation 2.84 J/m², with a bare work function of 4.26 eV for V₃Ge and V–N nearest across (its joined cell's furthest atom, of Ge, moved 0.35 Å)"], "bonding": "shortest distance across 1.97 Å (V–N, the film's atom first); contacts within 1.17 times their covalent radii and 0.7 Å of both atoms' shortest: V–N 18.9 per nm² at 1.97–2.36 Å, V–Nb 4.7 per nm² at 2.69–2.77 Å", "structure": {"cell_A": [[-5.746, 2.948, 0.0], [-2.873, -5.896, 0.0], [0.0, 0.0, 38.4]], "symbols": "Nb N Nb N Nb N Nb N Nb N Nb N Nb N Nb N Nb N Nb N Nb N Nb N Nb N Nb N Nb N Nb N Nb N Nb N Nb N Nb N Nb N Nb N Nb N Nb N Nb N V V Ge V V V Ge V V V Ge V V V Ge V V V Ge V V V Ge V V V Ge V V V Ge V V V Ge V V V Ge V", "substrate_atoms": 50, "positions_from_the_learned_potential_A": [[-5.75, -0.0, 7.69], [-4.31, -1.48, 8.53], [-5.75, -1.48, 10.22], [-4.31, -2.95, 11.08], [-5.75, -0.0, 12.78], [-4.31, -1.47, 13.63], [-5.74, -1.48, 15.34], [-4.32, -2.95, 16.23], [-5.77, -2.96, 17.92], [-4.27, -1.43, 18.73], [-5.75, 2.95, 7.69], [-4.31, 1.47, 8.53], [-5.75, 1.47, 10.22], [-4.31, -0.0, 11.08], [-5.75, 2.95, 12.78], [-4.31, 1.47, 13.63], [-5.74, 1.47, 15.33], [-4.3, -0.01, 16.18], [-5.76, -0.04, 17.87], [-4.37, 1.38, 18.67], [-2.87, -0.0, 7.69], [-1.44, -1.48, 8.53], [-2.87, -1.48, 10.22], [-1.44, -2.95, 11.08], [-2.87, -0.0, 12.78], [-1.44, -1.47, 13.63], [-2.87, -1.47, 15.34], [-1.44, -2.96, 16.17], [-2.85, -2.94, 17.92], [-1.39, -1.46, 18.55], [-5.75, -2.95, 7.69], [-4.31, -4.43, 8.53], [-2.87, 1.47, 10.22], [-1.44, -0.0, 11.08], [-5.75, -2.95, 12.78], [-4.31, -4.42, 13.63], [-5.75, -4.42, 15.35], [-1.43, 0.02, 16.18], [-2.86, 0.0, 17.92], [-4.32, -4.42, 18.85], [-2.87, -2.95, 7.69], [-7.18, -1.48, 8.53], [-2.87, -4.42, 10.22], [-7.18, -2.95, 11.08], [-2.87, -2.95, 12.78], [-7.18, -1.47, 13.63], [-2.87, -4.42, 15.34], [-7.19, -2.95, 16.18], [-2.85, -5.86, 17.87], [-7.22, -1.45, 18.76], [-2.85, -4.64, 30.63], [-6.17, -0.85, 30.64], [-2.36, -2.01, 30.71], [-4.52, -2.74, 29.6], [-2.02, -3.1, 28.33], [-2.7, -0.92, 28.32], [-3.8, -4.96, 28.26], [-4.51, -2.74, 27.16], [-2.74, -4.59, 25.93], [-6.29, -0.9, 25.93], [-2.36, -2.01, 25.93], [-4.51, -2.76, 24.71], [-2.0, -3.1, 23.56], [-2.7, -0.92, 23.57], [-3.79, -4.97, 23.45], [-4.48, -2.73, 22.41], [-2.61, -4.59, 20.52], [-6.24, -0.92, 21.05], [-2.33, -2.0, 21.25], [-4.45, -2.81, 20.18], [-4.29, -0.21, 30.63], [-1.86, 0.62, 30.64], [-6.67, -3.48, 30.71], [-5.95, 1.68, 29.6], [-3.46, 1.33, 28.33], [-7.01, -2.39, 28.32], [-5.23, -0.53, 28.26], [-5.95, 1.68, 27.16], [-4.18, -0.16, 25.93], [-1.98, 0.57, 25.93], [-6.67, -3.48, 25.93], [-5.95, 1.68, 24.71], [-3.44, 1.33, 23.58], [-7.0, -2.39, 23.56], [-5.23, -0.53, 23.51], [-5.93, 1.67, 22.36], [-4.14, -0.18, 20.46], [-1.94, 0.58, 20.92], [-6.64, -3.5, 21.27], [-5.91, 1.58, 20.07]], "relaxed_positions_A": [[-5.75, -0.0, 7.69], [-4.31, -1.48, 8.53], [-5.75, -1.48, 10.22], [-4.31, -2.95, 11.08], [-5.75, 0.0, 12.78], [-4.31, -1.47, 13.63], [-5.75, -1.48, 15.34], [-4.32, -2.95, 16.22], [-5.79, -2.95, 17.93], [-4.27, -1.45, 18.71], [-5.75, 2.95, 7.69], [-4.31, 1.47, 8.53], [-5.75, 1.47, 10.22], [-4.31, -0.0, 11.08], [-5.75, 2.95, 12.78], [-4.31, 1.47, 13.63], [-5.75, 1.47, 15.33], [-4.31, -0.01, 16.19], [-5.76, -0.03, 17.88], [-4.38, 1.37, 18.67], [-2.87, -0.0, 7.69], [-1.44, -1.48, 8.53], [-2.87, -1.48, 10.22], [-1.44, -2.95, 11.08], [-2.87, 0.0, 12.78], [-1.44, -1.47, 13.63], [-2.87, -1.47, 15.34], [-1.43, -2.95, 16.17], [-2.85, -2.93, 17.9], [-1.35, -1.45, 18.58], [-5.75, -2.95, 7.69], [-4.31, -4.43, 8.53], [-2.87, 1.47, 10.22], [-1.44, -0.0, 11.08], [-5.75, -2.95, 12.78], [-4.31, -4.42, 13.63], [-5.75, -4.42, 15.35], [-1.43, 0.02, 16.18], [-2.86, 0.0, 17.9], [-4.35, -4.36, 18.77], [-2.87, -2.95, 7.69], [-7.18, -1.48, 8.53], [-2.87, -4.42, 10.22], [-7.18, -2.95, 11.08], [-2.87, -2.95, 12.78], [-7.18, -1.47, 13.63], [-2.88, -4.41, 15.33], [-7.19, -2.95, 16.19], [-2.88, -5.87, 17.87], [-7.25, -1.47, 18.66], [-2.6, -4.6, 30.87], [-5.92, -0.82, 30.87], [-2.11, -1.97, 30.94], [-4.26, -2.71, 29.84], [-1.77, -3.06, 28.56], [-2.45, -0.88, 28.56], [-3.54, -4.92, 28.5], [-4.26, -2.71, 27.39], [-2.49, -4.55, 26.16], [-6.04, -0.87, 26.16], [-2.11, -1.97, 26.16], [-4.26, -2.75, 24.93], [-1.76, -3.06, 23.77], [-2.42, -0.89, 23.8], [-3.54, -4.93, 23.68], [-4.27, -2.69, 22.55], [-2.2, -4.45, 20.5], [-5.94, -0.79, 21.56], [-2.17, -1.91, 21.42], [-4.27, -2.74, 20.26], [-4.04, -0.18, 30.87], [-1.61, 0.66, 30.87], [-6.42, -3.44, 30.94], [-5.7, 1.72, 29.84], [-3.2, 1.36, 28.56], [-6.76, -2.36, 28.56], [-4.98, -0.5, 28.5], [-5.7, 1.71, 27.39], [-3.92, -0.13, 26.16], [-1.73, 0.61, 26.16], [-6.42, -3.45, 26.16], [-5.72, 1.74, 24.91], [-3.18, 1.39, 23.79], [-6.75, -2.35, 23.77], [-4.95, -0.49, 23.86], [-5.7, 1.71, 22.49], [-4.03, -0.18, 20.41], [-1.58, 0.67, 20.63], [-6.42, -3.49, 21.39], [-5.79, 1.57, 20.16]], "largest_force_eV_per_A": 0.057}, "run_times": ["structure search with the learned potential PET-MAD and D3 (90 atoms): 178 s on 16 vCPUs (AMD EPYC).", "r²SCAN+rVV10 relaxation of a slab in our DFT code, 5 runs (40 to 90 atoms): 43 to 1,013 s each on 16 vCPUs (AMD EPYC, Intel Xeon).", "r²SCAN+rVV10 single point of a slab in our DFT code, 5 runs (40 to 90 atoms): 24 to 204 s each on 16 vCPUs (AMD EPYC, Intel Xeon)."]}